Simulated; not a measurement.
{"formula": "SrAuSi3", "space_group": "I4mm", "property": "relaxed structure and ground state", "method": {"name": "SCAN", "program": "VASP 6.6.1", "in_general": "The crystal is relaxed with density functional theory in VASP, a plane-wave PAW code, using SCAN, a meta-GGA functional, with spin. DFT starts from a learned potential's guess (PET-MAD or PET-OMat) where that lies near the starting structure, and from the starting structure too where the guess goes far. A few collinear magnetic orders are tried wherever a moment survives, and the relaxation keeps the starting symmetry unless such an order lowers it. All this is at 0 K, for perfectly ordered crystals, without zero-point energy, spin–orbit coupling, a Hubbard U or long-range dispersion forces. VASP gives the energies, forces and stresses, and our own optimiser moves the atoms and the cell, with the stress corrected for the finite cutoff."}, "values": {"volume_Å3_per_atom": 18.9, "density_g_per_cm3": 6.48, "formation_energy_eV_per_atom": -0.452, "band_gap_eV": 0.0, "magnetic_order": "none"}, "structure": {"cell": {"a": 4.389, "c": 9.811}, "sites": [["Sr", "2a", 0, 0, 0], ["Au", "2a", 0, 0, 0.3637], ["Si", "2a", 0, 0, 0.6179], ["Si", "4b", 0, 0.5, 0.2429]], "relaxed_in": "SCAN", "starting_structure": "a calculated one from the Materials Project", "before_relaxation": {"space_group": "I4mm", "cell": {"a": 4.428, "c": 9.91}, "sites": [["Sr", "2a", 0, 0, 0], ["Au", "2a", 0, 0, 0.3658], ["Si", "2a", 0, 0, 0.6205], ["Si", "4b", 0, 0.5, 0.2432]]}}, "notes_on_the_results": {"notes": ["Relaxed SrAuSi₃: space group I4mm, 5 atoms in the primitive cell, 18.90 Å³ per atom, 6.48 g/cm³", "Neighbours: Sr has 12 Si (4 at 3.24, 4 at 3.31 and 4 at 3.34 Å) and 4 Au at 3.38 Å [1 more Si at 3.75 Å]. Au has 5 Si at 2.49 Å and 4 Sr at 3.38 Å. Si1 has 1 Au at 2.49 Å, 4 Si at 2.51 Å and 4 Sr at 3.31 Å [1 more Sr at 3.75 Å]. Si2 has 2 Au at 2.49 Å, 2 Si at 2.51 Å and 4 Sr (2 at 3.24 and 2 at 3.34 Å) [4 more Si at 3.10 Å].", "Formation energy: −0.452 eV per atom, from fcc Sr (space group Fm-3m, ferromagnetic in SCAN, unlike the real metal), fcc Au (space group Fm-3m) and Si (space group Fd-3m).", "Magnetism: no moments survive from a start with parallel spins.", "Band gap (SCAN): none, so it is a metal. The density of states at the Fermi level, averaged over about 0.1 eV, is 0.21 per eV per atom."]}, "run_times": {"this_calculation": ["VASP, SCAN single point, 2 runs (5 atoms): 47 s (75 k-points, spin-polarised, light settings) and 99 s (512 k-points) on 4 vCPUs.", "The learned potential PET-OMat, finite-difference Hessian to precondition DFT's relaxation, 2 runs (5 atoms): 8 s each on 4 vCPUs (AMD EPYC).", "VASP, SCAN relaxation, 2 runs (5 atoms): 2.5 min (200 k-points, 3 steps) and 5.3 min (512 k-points, 4 steps) on 4 vCPUs (AMD EPYC).", "VASP, SCAN single point with band energies (5 atoms, 512 k-points, bands at 114 k-points): 4.7 min on 4 vCPUs (AMD EPYC).", "Together these used 60 vCPU-minutes."]}}